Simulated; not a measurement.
{"formula": "ZnCO3", "space_group": "R-3c", "property": "the elastic constants, and the bulk, shear and Young's moduli", "method": {"name": "small strains, starting from the crystal as relaxed in BLYP", "program": "our DFT code", "run_in": "BLYP", "as_run": ["Our DFT code strained the relaxed crystal, in BLYP."], "by_quantity": ["bulk modulus: BLYP, Hill's mean"], "in_general": "The cell is strained slightly along each independent direction, its atoms are relaxed, and the elastic constants are read from the stresses, in the ground state's own method and magnetic order. The moduli are Hill's means for a dense polycrystal at 0 K. They say how a perfect crystal gives at first, and nothing of when it yields or breaks. Our DFT code, VASP or ABINIT gives the forces and stresses, and our own scripts fit the constants to them. Outside our DFT code they also relax the atoms, and they correct VASP's stress for its cutoff."}, "notes": ["Our DFT code strained the relaxed crystal, in BLYP."], "structure": {"cell": {"a": 4.752, "c": 15.484}, "sites": [["Zn", "6b", 0, 0, 0], ["C", "6a", 0, 0, 0.25], ["O", "18e", 0.2732, 0, 0.25]], "relaxed_in": "BLYP", "starting_structure": "a measured one from the Crystallography Open Database"}, "values": {"bulk_modulus_in_GPa": 105, "shear_modulus_in_GPa": 42, "Young's_modulus_in_GPa": 111}, "notes_on_the_results": {"notes": ["Elastic constants in GPa (atoms relaxed under strains of about 1%, x along a and y in the plane of a and b): C₁₁ = 204, C₁₂ = 101, C₁₃ = 60.2, C₃₃ = 135, C₄₄ = 30.4, C₁₄ = −2.1.", "A polycrystal, by Hill's mean: bulk modulus 105 GPa, shear modulus 42.1 GPa, Young's modulus 111 GPa, Poisson's ratio 0.32."]}, "run_times": {"this_calculation": ["Our DFT code, BLYP relaxation in a fixed cell for the elastic constants, 4 runs (10 atoms, 196 k-points): from 11 s (4 steps) to 18 s (6 steps) on 4 vCPUs (AMD EPYC), summing to 58 s."]}}